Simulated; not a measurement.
{"formula": "ZnRh5S8", "space_group": "F-43m", "property": "magnetic ground state among collinear orders", "method": {"name": "r²SCAN", "program": "dft", "known_error": "On insulators without a U in our tests, it told rightly whether a magnet has a net moment or is an antiferromagnet in 124 of 135, missed measured ordered moments by 0.4 μB on average, and gave an order to 9 of 22 that really have none. Its competing phases and elements may have used any of our builds. Put on one zero, their energies agreed within 0.13 meV per atom in nine of ten, but about one magnetic run in fifty ended in another state."}, "notes": ["The moments are spins alone, and a site's is that within a sphere whose radius is about 0.4 of its atom's shortest bond.", "A label such as Rh1 counts that element's sites, in the structure's order."], "caution": "Some of these results are doubtful; see the notes after them.", "values": {"magnetic_order": "ferromagnetic", "kind_of_order_is_decided_in_this_method": true, "net_moment_μB_per_formula_unit": 3.0, "magnetisation_T": 0.14, "site_moments_μB": {"Rh1": 1.16, "Rh2": 0.14, "S1": 0.09, "S2": 0.07}, "list_of_orders": [{"order": "spins opposed in 1/4 of the Rh1–Rh1 pairs at 7.02 Å", "energy_meV_per_magnetic_atom": -1.5}, {"order": "parallel spins", "energy_meV_per_magnetic_atom": 0}, {"order": "spins opposed in 2/3 of the Rh1–Rh1 pairs at 7.02 Å", "energy_meV_per_magnetic_atom": 7.1}, {"order": "spins opposed in half of the Rh1–Rh1 pairs at 7.02 Å", "energy_meV_per_magnetic_atom": 14.2}]}, "structure": {"cell": {"a": 9.922}, "sites": [["Zn", "4a", 0, 0, 0], ["Rh", "4c", 0.25, 0.25, 0.25], ["Rh", "16e", 0.6245, 0.6245, 0.6245], ["S", "16e", 0.3863, 0.3863, 0.3863], ["S", "16e", 0.8634, 0.8634, 0.8634]], "relaxed_in": "r²SCAN", "starting_structure": "a calculated one from the Alexandria database"}, "ground_state": {"method": "r²SCAN", "program": "dft", "energy_above_hull_meV_per_atom": 62}, "notes_on_the_results": {"notes": ["By their coarse meshes of k-points, the list's energies can be several meV off.", "This is the lowest state found from five collinear starts. The list's distances and energies, per magnetic atom, are from rougher runs with fewer k-points, on the structure relaxed from parallel spins. With the full k-points, and relaxed only where that promised a gain, the best other state of short period (spins opposed in 2/3 of the pairs at 7.02 Å) lies 9.8 meV per magnetic atom higher. An order that turns over less often, as with two layers up and two down, or unevenly, as with one spin in four, lies closer to parallel spins, at +4.2 meV per magnetic atom with the full k-points, but isn't counted as the best other state. The list leaves out the state without moments, which lies at +289. The atoms that count as magnetic here are 1/5 of the Rh.", "Calculated moments can open a gap as narrow as this crystal's in one that is really a metal, as r²SCAN's do in TaSe₂, though a real gap may also be wider.", "The ground state leaves out spin–orbit coupling, which is strong on Rh, and can change or remove the moments, and with them the order and any gap."]}}